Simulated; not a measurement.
{"material": "amorphous Ge₂₇Se₇₃", "family": "infrared chalcogenide glasses", "design": {"base": "Se", "second": "Ge", "second_percent": 27, "third": null, "third_percent": 0, "fourth": null, "fourth_percent": 0}, "nominal_atomic_percent": {"Ge": 27.0, "Se": 73.0}, "method": "A learned potential (a NEP) cooled 6 melts of about 100 atoms (starting temperature 1200 K) at 0.7 K/ps, under 0.3 GPa, and another, PET-MAD, annealed them. r²SCAN+rVV10 then relaxed each glass's atoms and volume at 0 K. The melts were cooled under a load, which was chosen to bring six trial glasses near their measured densities. So fast a quench leaves more disorder than a real glass has, and the composition may really crystallise or unmix. VASP then calculated the cells in r²SCAN+rVV10 at one k-point, without spin. A cell counts as relaxed if no force is over 0.15 eV/Å. A learned potential proposes how the ions follow a strain or a field, and directions in which it slides are pinned. That can leave one cell's modulus a fifth too high. The moduli are Voigt's averages, an upper bound. Neighbours are counted within 0.4 Å of the sum of their covalent radii but not across four-membered rings, and their means are over the atoms. The mean bond length averages each kind of bond's median. The formation energy is from the elements' crystals and molecules, whose runs had their own cutoff and k-meshes, with no correction. The electrons' responses are plain r²SCAN's. The spectrum is of independent electrons on a finer mesh, with the empty bands raised by HSE06's shift. Tauc's line is fitted where α is 100,000 to 400,000 per cm. The index is at 1550 nm, from that spectrum alone. The index leaves out the defects' absorption, below the Tauc gap or under 0.25 eV in r²SCAN. A nearly gapless cell's index can be a fifth from the others'.", "check_against_measurements": {"summary": "Against measurements on chalcogenide films and glasses, this method's mean error, and its root-mean-square error in a change, were: density 3% low and 4% (32 cases, and 1 with no value); Young's modulus 14% low and 20% (32 cases); index 7% high and 11% (18 cases); dielectric constant κ 4% high and 24% (8 cases, and 2 with no value); Tauc gap 22% low and 29% (27 cases). Over amorphous materials of all sorts, they were 1% high and 2% for 50 bond lengths, and 1% high and 13% for 53 coordination numbers. Between like materials the Tauc gap did no better than predicting no change. There were too few cases to judge dielectric constant κ. No formation energy or thermal conductivity was compared.", "properties": {"density": {"bar": "met", "least_change_taken_as_resolved": "10%"}, "Young's modulus": {"bar": "missed, with an error in a change of 20%, against a bar of 13% and 44% for predicting no change", "least_change_taken_as_resolved": "22%"}, "refractive index": {"bar": "missed, with an error in a change of 11%, against a bar of 3.5% and 22% for predicting no change", "least_change_taken_as_resolved": "13%"}, "mean bond length": {"bar": "missed, with an error in a change of 2.7% among films, against a bar of 2% and 22% for predicting no change", "least_change_taken_as_resolved": "4%"}, "mean coordination number": {"bar": "missed, with an error in a change of 13% (15% among films), against a bar of 10% and 69% for predicting no change", "least_change_taken_as_resolved": "17%"}}, "failed": {"Tauc gap, between like materials": "an error in a change of 29%, against a bar of 9% and 24% for predicting no change"}}, "remarks": ["Tauc's line is fitted to the cells' mean r²SCAN spectrum of independent electrons, raised by that much, where α is 100,000 to 400,000 cm⁻¹."], "density_g_per_cm3": {"mean": 4.096, "standard_error": 0.045, "cells": 6}, "youngs_modulus_gpa": {"mean": 14.193, "standard_error": 1.062, "cells": 6}, "refractive_index": {"mean": 2.395, "standard_error": 0.037, "cells": 4}, "static_dielectric_constant": {"mean": 7.708, "standard_error": 0.573, "cells": 4}, "tauc_gap_ev": {"mean": 1.929, "standard_error": 0.076, "cells": 4}, "mean_coordination": {"mean": 2.54, "standard_error": 0.005, "cells": 6}, "mean_bond_length_angstrom": {"mean": 2.375, "standard_error": 0.001, "cells": 6}, "formation_energy_ev_per_atom": {"mean": -0.164, "standard_error": 0.003, "cells": 6}, "reuss_lower_bound_on_youngs_modulus_gpa": 12.251, "neighbours": {"Ge": {"Se": {"number": 4.0, "median_distance_angstrom": 2.379}}, "Se": {"Ge": {"number": 1.479, "median_distance_angstrom": 2.379}, "Se": {"number": 0.521, "median_distance_angstrom": 2.353}}}, "spectrum": {"note": "Near and below the gap it includes the defect states that so fast a quench leaves.", "photon_energy_ev": [0.9, 1.4, 1.9, 2.4, 2.9, 3.4, 3.9, 4.4, 4.9], "epsilon_2": [0.0, 0.032, 0.138, 0.898, 3.124, 5.182, 5.669, 4.796, 5.374]}, "notes_on_the_results": {"remarks": ["HSE06's highest filled and lowest empty levels at Γ, which may be a defect's, lie 2.19, 2.15, 2.28, 1.19 eV apart in the cells. It puts the six levels on each side of the gap 0.63 eV further apart, on average, than r²SCAN does.", "The cells' own indices are 2.384, 2.380, 2.320, 2.495, and those cells' mean density is 4.074 g/cm³."]}, "run_times": ["melt and quench on a learned NEP in LAMMPS, and an anneal on PET-MAD-S 1.6, 6 runs (100 atoms): 756 to 810 s each on 4 vCPUs (AMD EPYC, Intel Xeon).", "r²SCAN+rVV10 relaxation in VASP, 6 runs (100 atoms): 324 to 1,187 s each on 16 vCPUs (AMD EPYC, Intel Xeon).", "r²SCAN response to a field in VASP, 4 runs (100 atoms): 1,143 to 2,182 s each on 16 vCPUs (AMD EPYC, Intel Xeon).", "r²SCAN+rVV10 force constants in VASP, 4 runs (100 atoms): 451 to 739 s each on 16 vCPUs (AMD EPYC, Intel Xeon).", "r²SCAN+rVV10 elastic constants in VASP, 6 runs (100 atoms): 774 to 1,617 s each on 16 vCPUs (AMD EPYC, Intel Xeon).", "HSE06 levels in VASP, 4 runs (100 atoms): 149 to 304 s each on 16 vCPUs (AMD EPYC, Intel Xeon).", "r²SCAN optical spectrum in VASP, 4 runs (100 atoms): 479 to 614 s each on 16 vCPUs (AMD EPYC, Intel Xeon)."]}